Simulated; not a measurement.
{"formula": "MoMnAl2", "space_group": "P4mm", "property": "altermagnetism and spin splitting", "method": {"name": "r²SCAN", "program": "dft", "known_error": "Its classing of a given order agreed with a second analysis for all 137 antiferromagnets in our tests, so it is as sure as the calculated order and structure."}, "notes": ["In the calculated order, spins are opposed in all of the Mn–Mn pairs at 3.02 Å and in none at 4.27 Å. The real crystal's pattern can be another."], "caution": "The crystal's structure or ground state is in some doubt; see the notes after the results.", "structure": {"cell": {"a": 3.017, "c": 5.973}, "sites": [["Mo", "1a", 0, 0, 0], ["Mn", "1b", 0.5, 0.5, 0.2371], ["Al", "1a", 0, 0, 0.4595], ["Al", "1b", 0.5, 0.5, 0.7349]], "relaxed_in": "r²SCAN", "starting_structure": "a calculated one from the Alexandria database"}, "values": {"is_altermagnet": false, "largest_spin_moment_within_a_sphere_μB": 0.42}, "ground_state": {"method": "r²SCAN", "program": "dft", "energy_above_hull_meV_per_atom": 182, "magnetic_order": "antiferromagnetic", "kind_of_order_is_decided_in_this_method": false}, "notes_on_the_results": {"notes": ["It isn't an altermagnet, since a translation takes one spin's atoms to the other's, which makes the two spins' bands the same at every k-point. None of the orders that were searched is one.", "The remaining notes are on the crystal's structure and ground state.", "The magnetic order is undecided, since the lowest states are too close to rank with confidence. DFT often gives a metal weak moments that the real one lacks, so this one's may not be real."]}}